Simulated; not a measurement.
{"formula": "Ca2Rh3", "space_group": "Cmce", "property": "relaxed structure and formation energy", "method": {"name": "r²SCAN", "program": "dft", "known_error": "On alloys and other crystals with few anions or none in our tests, it missed measured formation enthalpies by 0.05 eV per atom and volumes by 1.5% on average. Its competing phases and elements may have used any of our builds. Put on one zero, their energies agreed within 0.13 meV per atom in nine of ten, but about one magnetic run in fifty ended in another state."}, "notes": ["A learned potential took the relaxation's first steps, and DFT finished it. No distortion of lower symmetry was looked for, except any that an order of spins or orbitals brings, so the crystal may be unstable against one.", "The hull is built from a list of measured and predicted phases of these elements, in the same method. Most of those were relaxed by a learned potential and then loosely by DFT, which in a few left the potential's cell as it was.", "In our tests the cohesive energies of 22 transition metals missed by 0.4 eV per atom on average, and a compound carries its elements' errors in proportion.", "The states at the Fermi level are averaged over about 0.1 eV.", "A label such as Rh1 counts that element's sites, in the structure's order.", "The formation energy is relative to fcc Ca and fcc Rh.", "Our list of phases has no other structure of this formula, so none was compared."], "caution": "Some of these results are doubtful; see the notes after them.", "structure": {"cell": {"a": 5.234, "b": 9.982, "c": 7.776}, "sites": [["Ca", "8f", 0, 0.1547, 0.401], ["Rh", "4a", 0, 0, 0], ["Rh", "8e", 0.25, 0.4061, 0.25]], "relaxed_in": "r²SCAN", "before_relaxation": {"source": "a calculated one from the Alexandria database", "space_group": "Cmce", "cell": {"a": 5.364, "b": 9.944, "c": 7.782}, "sites": [["Ca", "8f", 0, 0.1551, 0.3995], ["Rh", "4a", 0, 0, 0], ["Rh", "8e", 0.25, 0.4051, 0.25]]}}, "values": {"formation_energy_eV_per_atom": -0.356, "energy_above_hull_meV_per_atom": 72, "cohesive_energy_eV_per_atom": 4.45, "band_gap_eV": 0.0, "states_at_fermi_level_per_eV_per_atom": 0.6, "unenhanced_sommerfeld_coefficient_mJ_per_K2_per_mol_of_atoms": 1.41, "density_g_per_cm3": 6.36, "volume_Å3_per_atom": 20.31, "magnetic_order": "ferromagnetic", "kind_of_order_is_decided_in_this_method": false, "net_moment_μB_per_formula_unit": 0.24, "dimensions_of_bonding": 3, "is_polar": false, "nearest_neighbours_Å": {"Rh–Rh": 2.52, "Ca–Rh": 3.04}, "neighbours": {"Ca": "10 Rh at 3.04 to 3.53 Å and 5 Ca (1 at 3.45, 2 at 3.52 and 2 at 3.58 Å)", "Rh1": "4 Rh at 2.52 Å and 8 Ca (4 at 3.13, 2 at 3.48 and 2 at 3.53 Å) [distorted icosahedron]", "Rh2": "4 Rh (2 at 2.52 and 2 at 2.62 Å) and 6 Ca (2 at 3.04, 2 at 3.06 and 2 at 3.07 Å)"}, "lowest_mixture_of_other_formulas": [{"formula": "CaRh2", "space_group": "P6_3/mmc", "share_of_atoms": 0.825, "formation_energy_eV_per_atom": -0.448, "structure_is_by_analogy": true}, {"formula": "Ca5Rh2", "space_group": "C2/c", "share_of_atoms": 0.175, "formation_energy_eV_per_atom": -0.333, "structure_is_from": "Alexandria"}], "energy_above_that_mixture_meV_per_atom": 72}, "notes_on_the_results": {"notes": ["The magnetic order is undecided, since the lowest states are too close to rank with confidence. DFT often gives a metal weak moments that the real one lacks, so this one's may not be real."]}, "run_times": {"relaxation_and_ground_state": ["The learned potential PET-MAD, first guess at the structure, which DFT may not use (10 atoms): 17 s on 4 vCPUs (Intel Xeon).", "r²SCAN single point, 8 runs (10 atoms): from 12 s (48 k-points, spin-polarised) to 54 s (180 k-points, spin-polarised, light settings) on 4 vCPUs, summing to 3.9 min.", "r²SCAN single point, 4 runs (spin-polarised): from 9 s (10 atoms, 180 k-points, light settings) to 26 s (10 atoms, 480 k-points) on 16 vCPUs, summing to 83 s.", "r²SCAN relaxation, 3 runs (10 atoms, 6 steps): from 9 s (192 k-points) to 21 s (480 k-points) on 16 vCPUs, summing to 46 s.", "r²SCAN single point with band energies (10 atoms, 480 k-points, bands at 208 k-points, spin-polarised): 28 s on 16 vCPUs (AMD EPYC).", "Together these used 59 vCPU-minutes."]}}